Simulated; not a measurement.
{"formula": "Cu4MnS4", "space_group": "I-42m", "property": "magnetocrystalline anisotropy and orbital moments", "method": {"name": "r²SCAN with spin–orbit coupling, in the projected form, by second variation, summed by tetrahedra", "program": "dft", "known_error": "On 20 ferromagnetic metals in our tests, given their measured structures and orders, it had the measured easy direction for 16 and the anisotropy constant within a factor of two for 10, but another order can reverse its sign. r²SCAN has no unique form for spins that can tilt. On 60 random magnets with small cells, in the DFT code but with smearing, older PAW data and coarser k-meshes, the spin–orbit part in its multicollinear form, which we trust less, differed from the projected form's by a median of 21%, and had the other sign for 6. In the projected form, second variation came within 10% of self-consistent runs for 56 of the 58 of those that had both."}, "notes": ["The anisotropy is for 0 K, and includes the dipolar energy. We haven't tested the orbital moments against measurements.", "An element's sites are numbered as they come in the structure.", "The remaining notes are on the crystal's structure and ground state.", "r²SCAN can give a metal moments that are too large, or that the real one lacks, and can choose the wrong order."], "caution": "The crystal's structure or ground state is in some doubt; see the notes after the results.", "structure": {"cell": {"a": 5.347, "c": 10.594}, "sites": [["Cu", "4c", 0, 0.5, 0], ["Cu", "4e", 0, 0, 0.2545], ["Mn", "2a", 0, 0, 0], ["S", "8i", 0.2481, 0.2481, 0.126]], "relaxed_in": "r²SCAN", "starting_structure": "a calculated one, made by putting other elements into a structure from the Materials Project or the Crystallography Open Database and relaxing it with the learned potential PET-OMat"}, "values": {"anisotropy_constant_MJ_per_m3": -0.11, "anisotropy_energy_meV_per_magnetic_atom": -0.1, "easy_plane_at_right_angles_to": "c", "direction_is_clear_of_the_k_point_error": true, "field_that_turns_it_out_of_the_plane_T": 1.2, "spin_magnetisation_T": 0.23, "orbital_moments_μB": {"spins along c": {"Cu1": 0.015, "Cu2": 0.019, "Mn": -0.01, "S": -0.004}, "spins along a": {"Cu1": 0.015, "Cu2": 0.018, "Mn": -0.01, "S": -0.004}}}, "ground_state": {"method": "r²SCAN", "program": "dft", "energy_above_hull_meV_per_atom": 16, "magnetic_order": "ferromagnetic"}, "notes_on_the_results": {"notes": ["Spin–orbit coupling is added to the collinear state by second variation. In r²SCAN the spin moments within atomic spheres are Cu1 −0.11, Cu2 −0.14, Mn 3.45, S −0.06 μB.", "The spins lie in the plane at right angles to c. Along c they cost 0.102 meV per magnetic atom more, so K = −0.108 MJ/m³, to within about 0.037 from the k-points and how they are summed.", "In meV per magnetic atom, the energy along a less that along c is made of −0.041 from spin–orbit coupling in second variation with smearing, −0.056 from removing the smearing and −0.006 from the dipolar fields between the atoms (without a sample's shape). Half the change in each element's spin–orbit energy is Cu −0.042, Mn −0.002, S +0.003. That splits what two elements cause together equally between them, and would add up to the first part if second order were exact. The shares leave out what removing the smearing adds, so they are at best a rough guide to which element causes the anisotropy.", "Orbital moments are means over a site's atoms, projected on orthogonalised (Löwdin) atomic orbitals, in second variation, and positive where parallel to the atom's spin.", "As a magnet it has no easy axis, and so no magnetic hardness.", "The dipolar part is summed over the spin density of the run without spin–orbit coupling. It leaves out each atom's field on itself, taking an atom to be all the points that lie nearest to it. With touching spheres as the atoms, it would be −0.005 meV per magnetic atom, in place of −0.006.", "In its projected form, r²SCAN sees the spin density only along the direction that is being tested, so a tilt of the spins away from that direction has no exchange field.", "The finest k-mesh has 6,615 points. The directions' energies are summed on it by tetrahedra, which have no smearing but converge more slowly with the k-mesh. The density, the spin and orbital moments and the elements' shares have a Gaussian smearing of 0.1 eV. The PAW data and the cutoff, of 528 eV, are the defaults of the DFT code.", "The remaining notes are on the crystal's structure and ground state.", "The Mn ions lie on a symmetry axis and, by a rough count from the net moment, may have their d level partly filled. Uniform strains that split it led to no clearly lower state, but no run started from a Jahn–Teller distortion that alternates from ion to ion. So r²SCAN could have missed a gap that needs such a distortion, or an order of the orbitals or charges."]}, "run_times": {"this_property": ["r²SCAN single point (9 atoms, 245 k-points, spin-polarised): 22 s on 4 vCPUs (Intel Xeon).", "NumPy and SciPy, dipolar sum over the spin density: 6 s on 4 vCPUs (Intel Xeon).", "r²SCAN single point with force-theorem magnetic anisotropy, continued from the converged state, 2 runs (9 atoms, 245 k-points, spin-polarised): 3.0 min (1,960-point k-mesh for the non-self-consistent bands) and 7.1 min (6,615-point k-mesh for the non-self-consistent bands) on 4 vCPUs (Intel Xeon).", "Together these used 42 vCPU-minutes."]}}